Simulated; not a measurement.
{"reaction": "ZnH2 + H2O → ZnH(OH) + H2", "what": "Exchange of H in zinc dihydride with H2O, in the gas", "ligands": {"OH": "hydroxo"}, "about": "Each species is calculated as one uncharged molecule in vacuum, in its lowest form found, whatever its form in a real solid, liquid or vapour. Molecules are chosen to fill series, and some have never been made.", "series": ["Exchange of H in MH2 with H2O, in the gas", "Exchange of X in ZnX2 with H2O, in the gas", "Exchange of H in ZnH2 with a co-reactant, in the gas"], "method": {"program": "The DFT code, in Gaussian basis sets, with all electrons and scalar relativity (X2C).", "structures": "Shapes, conformers and spins were searched with the learned potential OrbMol-v2. The lowest few of each spin were then relaxed in PBE0-D3(BJ), which also gave the harmonic vibrations. That used x2c-TZVPPall on C and H, and the energies' basis on other atoms.", "energies": "Single points on those structures, each with a search for lower electronic states, in x2c-TZVPPall (quadruple zeta from K on) with added diffuse functions, and with no counterpoise correction. Open shells are unrestricted, and so is a singlet where that lowers it. Each species has the spin that is lowest in ωB97M-V, which is the main method. ωB97M(2) is a double hybrid.", "CCSD(T)": "On restricted Hartree–Fock orbitals, in x2c-TZVPPall, plus MP2's change on going to x2c-QZVPPall with added diffuse functions. Hf to Hg instead have cc-pwCVTZ-PP and cc-pwCVQZ-PP, with core potentials. The valence is correlated, with any shells just under it, and the rest is frozen. It isn't extrapolated to a complete basis.", "thermal_terms": "An ideal gas at 1 bar, of rigid rotors with PBE0-D3(BJ)'s unscaled harmonic vibrations. The entropy of modes under about 100 cm⁻¹ is damped by Grimme's formula. Only one conformer counts, so entropies and free energies of floppy molecules are rough. All the methods share these terms, and the spin–orbit shift.", "charges_and_bond_orders": "Intrinsic charges and spin populations come from the DFT code's own form of intrinsic atomic orbitals, and bond orders are Wiberg–Mayer indices in similar orbitals.", "spin_orbit_coupling": "Only degenerate radicals' first-order lowering is counted, from their PBE0 orbitals, or for a free atom from the DFT code's built-in PBE atom."}, "check_against_measurements": "This reaction counts as unchecked, as the check had too few cases like it. On 30 measured exchange enthalpies (nearly all the mean, per ligand, of replacing all of a centre's halides, methyls or hydrides with HF or water), ωB97M-V is off by a mean of 5 kJ/mol (11%), and passes the marks that were set beforehand.", "check_of_the_search": "Of 139 random reactions that were searched again, with 2.5 times the effort and other random starts, 0 of 263 species and 2 of 32 saddles came out over 4 kJ/mol lower. The largest fall in a barrier was 41 kJ/mol (13%). The reaction enthalpies moved by a mean of 0.1 kJ/mol (0.04%). That leaves out 1 whose repeat hadn't ended.", "products_less_reactants": {"enthalpy_at_298_K_kJ_per_mol": {"ωB97M-V": -34.2, "PBE0-D3(BJ)": -32.1, "r²SCAN-D4": -44.5, "ωB97M(2)": -39.7, "CCSD(T)": -41.7}, "agreement": "The 5 values agree on its sign. They span 12 kJ/mol, or 36% of ωB97M-V's.", "its_parts_kJ_per_mol": {"ωB97M-V electronic energy": -23.9, "spin–orbit shift": 0.0, "PBE0-D3(BJ) zero-point energy": -11.3, "heating to 298 K": 1.1}, "PBE0-D3(BJ)_entropy_at_298_K_J_per_mol_K": -8, "ωB97M-V_Gibbs_energy_at_1_bar_kJ_per_mol": {"298 K": -32, "500 K": -31, "700 K": -31}, "D3(BJ)_dispersion's_part_of_PBE0's_value_kJ_per_mol": -0.8}, "barrier": {"path": "One step, in the reactant's spin, in which one molecule of the co-reactant binds to the centre, and passes a hydrogen to the leaving ligand's donor atom. No other mechanism was searched, and one may be faster. Any complex of the two reactants isn't calculated here. Where a Lewis acid meets a base such as NH3 or H2O, the barrier from their complex can be higher by 100 kJ/mol or more.", "search": "It's the lowest found in 16 tries with the learned potential OrbMol-v2, refined in PBE0-D3(BJ). It was followed downhill to both sides in PBE0-D3(BJ) too.", "check_against_measurements": "This kind of step is unchecked, as the check had no such case. A check on 9 measured activation energies (of β-hydride elimination from alkyls of B, Al and Ga, and of the decay of SiH4, Si2H6 and GeH4) missed its marks, as only 5 gave a saddle in PBE0. With ωB97M-V added for such saddles, 9 of the same cases give one, and ωB97M-V is off by a mean of 10 kJ/mol (6.3%), and most on Si2H6, whose saddle lies under its products. Its changes between like molecules are 83% off, and too few are clear for a verdict.", "from_the_separate_reactants_to_the_saddle_without_tunnelling": {"enthalpy_at_298_K_kJ_per_mol": {"ωB97M-V": 70.6, "PBE0-D3(BJ)": 60.9, "r²SCAN-D4": 50.5, "ωB97M(2)": 70.0, "CCSD(T)": 65.0}, "agreement": "The 5 values agree on its sign. They span 20 kJ/mol, or 28% of ωB97M-V's.", "its_parts_kJ_per_mol": {"ωB97M-V electronic energy": 80.8, "spin–orbit shift": 0.0, "PBE0-D3(BJ) zero-point energy": -4.2, "heating to 298 K": -6.1}, "PBE0-D3(BJ)_entropy_at_298_K_J_per_mol_K": -114, "ωB97M-V_Gibbs_energy_at_1_bar_kJ_per_mol": {"298 K": 105, "500 K": 128, "700 K": 151}, "D3(BJ)_dispersion's_part_of_PBE0's_value_kJ_per_mol": -3.3}, "saddle_in_PBE0-D3(BJ)": {"imaginary_wavenumber_cm⁻¹": 1257, "breaking": [{"bond": "O–H", "length_Å": 1.285, "order": 0.34}, {"bond": "Zn–H", "length_Å": 1.829, "order": 0.11}], "forming": [{"bond": "H–H", "length_Å": 0.997, "order": 0.56}, {"bond": "Zn–O", "length_Å": 1.962, "order": 0.21}], "moving_hydrogen's_intrinsic_charge_e": 0.19, "centre's_intrinsic_charge_e": 1.21, "atoms_Å": "Zn 0.000 0.000 0.000; H 1.511 -0.376 0.959; H -1.462 -0.390 -0.040; O 1.494 1.042 -0.727; H 1.799 0.224 0.217; H 1.843 0.917 -1.612"}}, "rates": {"method": "Transition-state theory for this one path, with no tunnelling or recrossing, for a free precursor molecule in 100 Pa of the co-reactant. It's capped where the step or its reverse would outrun the collisions of hard spheres 5 Å across. Where the two bind by over about 90 kJ/mol, most of the precursor can be held as their complex, and reacts more slowly than this. It's the forward rate alone, in the high-pressure limit, so a small molecule at a reactor's pressure can be far slower, and a surface far faster. The rates aren't checked against measurements, and an error of 10 kJ/mol changes one 8-fold at 300 °C. The methods share their entropies, whose error can be tenfold too, and isn't in the spread.", "200 °C": {"log10_of_the_rate_per_s": {"ωB97M-V": -3.8, "PBE0-D3(BJ)": -2.7, "r²SCAN-D4": -1.6, "ωB97M(2)": -3.7, "CCSD(T)": -3.2}, "spread_across_methods_in_powers_of_ten": 2.2, "in_ωB97M-V": {"set_by": "the saddle", "ΔH_kJ_per_mol": 70, "log10_of_the_prefactor_of_exp(−ΔH/RT)_per_s": 4.0}}, "300 °C": {"log10_of_the_rate_per_s": {"ωB97M-V": -2.3, "PBE0-D3(BJ)": -1.5, "r²SCAN-D4": -0.5, "ωB97M(2)": -2.3, "CCSD(T)": -1.8}, "spread_across_methods_in_powers_of_ten": 1.8, "in_ωB97M-V": {"set_by": "the saddle", "ΔH_kJ_per_mol": 70, "log10_of_the_prefactor_of_exp(−ΔH/RT)_per_s": 4.1}}, "400 °C": {"log10_of_the_rate_per_s": {"ωB97M-V": -1.3, "PBE0-D3(BJ)": -0.6, "r²SCAN-D4": 0.2, "ωB97M(2)": -1.3, "CCSD(T)": -0.9}, "spread_across_methods_in_powers_of_ten": 1.6, "in_ωB97M-V": {"set_by": "the saddle", "ΔH_kJ_per_mol": 71, "log10_of_the_prefactor_of_exp(−ΔH/RT)_per_s": 4.2}}}, "species": [{"species": "ZnH2", "name": "zinc dihydride", "formula": "H2Zn", "spin": "singlet", "starts_relaxed": {"by the learned potential": 8, "by DFT, until clearly higher": 3}, "in_PBE0-D3(BJ)": {"bonds_to_the_centre": [{"ligand": "H", "count": 2, "distances_Å": {"Zn–H": 1.527}, "bond_order": 0.51, "relaxed_force_constant_N_per_m": 222, "ligand's_intrinsic_charge_e": -0.51}], "angles_degrees": {"H–Zn–H": [180]}, "centre's_charge_e": {"intrinsic": 1.02, "Bader": 0.73}, "dipole_moment_D": 0.0, "highest_filled_level_eV": -8.05, "orbital_gap_eV": 7.32, "zero_point_energy_kJ_per_mol": 31.2, "entropy_at_298_K_J_per_mol_K": 201, "strongest_harmonic_infrared_bands_[cm⁻¹,km/mol]": [[662, 300], [1944, 315]], "atoms_Å": "Zn 0.000 0.000 0.000; H 1.428 -0.131 0.524; H -1.428 0.131 -0.524"}}, {"species": "H2O", "name": "water", "formula": "H2O", "smiles": "O", "spin": "singlet"}, {"species": "ZnH(OH)", "name": "hydrido(hydroxo)zinc", "formula": "H2OZn", "spin": "singlet", "starts_relaxed": {"by the learned potential": 24, "by DFT, until clearly higher": 3}, "in_PBE0-D3(BJ)": {"bonds_to_the_centre": [{"ligand": "H", "count": 1, "distances_Å": {"Zn–H": 1.496}, "bond_order": 0.68, "relaxed_force_constant_N_per_m": 244, "ligand's_intrinsic_charge_e": -0.44}, {"ligand": "OH", "count": 1, "distances_Å": {"Zn–O": 1.765}, "bond_order": 0.4, "relaxed_force_constant_N_per_m": 359, "ligand's_intrinsic_charge_e": -0.76}], "angles_degrees": {"H–Zn–O": [176]}, "centre's_charge_e": {"intrinsic": 1.2, "Bader": 0.94}, "dipole_moment_D": 1.47, "highest_filled_level_eV": -8.3, "orbital_gap_eV": 7.69, "zero_point_energy_kJ_per_mol": 50.2, "entropy_at_298_K_J_per_mol_K": 251, "strongest_harmonic_infrared_bands_[cm⁻¹,km/mol]": [[486, 65], [500, 57], [683, 96], [744, 53], [2044, 79]], "atoms_Å": "Zn 0.000 0.000 0.000; H -0.457 0.548 -1.314; O 0.541 -0.758 1.499; H 0.675 -0.186 2.254"}}, {"species": "H2", "name": "hydrogen", "formula": "H2", "smiles": "[H][H]", "spin": "singlet"}], "run_times": ["search over shapes, conformers and spins, with the learned potential OrbMol-v2, 4 runs (2 to 4 atoms): 10 to 22 s each on 4 vCPUs (AMD EPYC).", "PBE0-D3(BJ) relaxations and vibrations, in the DFT code, 4 runs (2 to 4 atoms): 3 to 68 s each on 4 vCPUs (AMD EPYC).", "single points in four functionals, with PBE0's charges and bond orders, in the DFT code, 5 runs (2 to 6 atoms): 10 to 54 s each on 4 vCPUs (AMD EPYC).", "CCSD(T) in a triple-zeta basis, and MP2 in a quadruple-zeta one, in the DFT code, 4 runs (2 to 4 atoms): 3 to 15 s each on 4 vCPUs (AMD EPYC).", "search for the saddle point, with the learned potential OrbMol-v2 (6 atoms): 43 s on 4 vCPUs (Intel Xeon).", "PBE0-D3(BJ) saddle search and vibrations, in the DFT code (6 atoms): 118 s on 4 vCPUs (AMD EPYC).", "CCSD(T) in a triple-zeta basis, and MP2 in a quadruple-zeta one, in the DFT code (6 atoms): 16 s on 8 vCPUs (AMD EPYC)."]}